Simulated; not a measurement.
{"formula": "Rb3Cu2F7", "space_group": "I4/mmm", "property": "relaxed structure and formation energy", "method": {"name": "r²SCAN+U (U = 3 eV on Cu)", "program": "dft", "known_error": "On oxides, oxysalts and halides of mono- and divalent Cu in our tests, each left out of the fit of its elements' energies, it missed measured formation enthalpies by 0.02 eV per atom on average. Its competing phases and elements may have used any of our builds. Put on one zero, their energies agreed within 0.13 meV per atom in nine of ten, but about one magnetic run in fifty ended in another state."}, "notes": ["A learned potential took the relaxation's first steps, and DFT finished it. No distortion of lower symmetry was looked for, except any that an order of spins or orbitals brings, so the crystal may be unstable against one.", "The hull is built from a list of measured and predicted phases of these elements, in the same method. Most of those were relaxed by a learned potential and then loosely by DFT, which in a few left the potential's cell as it was.", "The energies of the metals with a U, and of O₂, F₂ and Cl₂, each have a shift that is fitted to measured formation enthalpies.", "A label such as Rb1 counts that element's sites, in the structure's order.", "The formation energy is relative to bcc Rb, Cu's fitted energy and F₂'s fitted energy.", "Our list of phases has no other structure of this formula, so none was compared.", "Its gap is called direct or indirect in the zone of the magnetic cell, which is twice as large as the crystal's primitive cell and folds its bands.", "In our tests on five chlorides and bromides, the gap in r²SCAN with a U was up to 1.5 eV too narrow. We have tested no fluoride, whose gap may be several eV too narrow.", "r²SCAN+U can choose the wrong magnetic order, or give one to a crystal that really has none."], "caution": "Some of these results are doubtful; see the notes after them.", "values": {"formation_energy_eV_per_atom": -2.478, "energy_above_hull_meV_per_atom": 24, "band_gap_eV": 1.92, "gap_is_direct": true, "least_direct_gap_eV": 1.92, "density_g_per_cm3": 4.6, "volume_Å3_per_atom": 15.53, "magnetic_order": "antiferromagnetic", "kind_of_order_is_decided_in_this_method": true, "net_moment_μB_per_formula_unit": 0.0, "dimensions_of_bonding": 3, "is_polar": false, "nearest_neighbours_Å": {"Cu–F": 1.89, "Rb–F": 2.82}, "neighbours": {"Rb1": "12 F (8 at 2.87 and 4 at 2.98 Å) [RbF₁₂ cuboctahedron]", "Rb2": "9 F (4 at 2.82, 1 at 2.84 and 4 at 2.98 Å)", "Cu": "6 F (1 at 1.89, 1 at 1.95 and 4 at 2.11 Å) [CuF₆ octahedron, uneven bonds]", "F1": "2 Cu at 1.95 Å (180° apart) and 4 Rb at 2.98 Å", "F2": "1 Cu at 1.89 Å and 5 Rb (1 at 2.84 and 4 at 2.98 Å)", "F3": "2 Cu at 2.11 Å (180° apart) and 4 Rb (2 at 2.82 and 2 at 2.87 Å)"}, "shortest_distances_of_other_pairs_Å": {"Rb–Cu": 3.52, "Rb–Rb": 3.82, "Cu–Cu": 3.91}, "lowest_mixture_of_other_formulas": [{"formula": "Rb2CuF4", "space_group": "Cmce", "share_of_atoms": 0.583, "formation_energy_eV_per_atom": -2.571, "structure_is_by_analogy": true}, {"formula": "RbCuF3", "space_group": "I4/mcm", "share_of_atoms": 0.417, "formation_energy_eV_per_atom": -2.406, "structure_is_from": "the Materials Project"}], "energy_above_that_mixture_meV_per_atom": 24}, "structure": {"cell": {"a": 4.211, "c": 21.021}, "sites": [["Rb", "2a", 0, 0, 0], ["Rb", "4e", 0, 0, 0.1819], ["Cu", "4e", 0, 0, 0.4071], ["F", "2b", 0, 0, 0.5], ["F", "4e", 0, 0, 0.317], ["F", "8g", 0, 0.5, 0.0929]], "relaxed_in": "r²SCAN+U (U = 3 eV on Cu)", "before_relaxation": {"source": "a calculated one from the Alexandria database", "space_group": "I4/mmm", "cell": {"a": 4.179, "c": 21.945}, "sites": [["Rb", "2a", 0, 0, 0], ["Rb", "4e", 0, 0, 0.184], ["Cu", "4e", 0, 0, 0.4065], ["F", "2b", 0, 0, 0.5], ["F", "4e", 0, 0, 0.3148], ["F", "8g", 0, 0.5, 0.0935]]}}, "notes_on_the_results": {"notes": ["Through its 6 F, Cu shares corners with 5 Cu (Cu–F–Cu 180°). That count leaves out Rb.", "The relaxed crystal is itself among the listed phases, one built by analogy.", "In rougher runs, whose k-points may differ, another magnetic order lies only 2.8 meV per Cu above the one that is given, and has a gap in r²SCAN+U that is about 0.5 eV narrower.", "Occupations of the d shells' natural orbitals, out of 1 for each spin, with U = 3 eV on Cu: Cu, majority 1.00 × 3, 0.99 × 2 and minority 1.00 × 3, 0.99, 0.19.", "The electrons with a U may settle in several states, and this is the lowest that a search found in this cell."]}, "run_times": {"relaxation_and_ground_state": ["The learned potential PET-MAD, first guess at the structure, which DFT may not use (12 atoms): 10 s on 4 vCPUs (AMD EPYC).", "r²SCAN+U single point, 14 runs: from 7 s (12 atoms, 64 k-points, light settings) to 30 s (24 atoms, 32 k-points, spin-polarised, light settings) on 4 vCPUs (Intel Xeon), summing to 4.6 min.", "r²SCAN+U single point, 3 runs (24 atoms, spin-polarised): from 5 s (36 k-points, light settings) to 32 s (100 k-points) on 16 vCPUs, summing to 48 s.", "r²SCAN+U search for the lowest filling of the orbitals, 2 runs (spin-polarised, light settings): 18 s (24 atoms, 15 k-points) and 42 s (12 atoms, 25 k-points) on 4 vCPUs (Intel Xeon).", "r²SCAN+U relaxation (12 atoms, 100 k-points, spin-polarised, 7 steps): 8 s on 16 vCPUs (AMD EPYC).", "r²SCAN+U single point with band energies, 2 runs (24 atoms, 100 k-points, spin-polarised): 16 s (bands at 9 k-points) and 33 s (bands at 49 k-points) on 16 vCPUs (Intel Xeon).", "Together these used 51 vCPU-minutes."]}}